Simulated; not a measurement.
{"formula": "La2WO6", "space_group": "Pmn2_1", "property": "point defect", "of": {"defect": "Zr on La's site", "site": ["La", "2a", 0, 0.0371, 0]}, "method": {"name": "HSE06 supercell at one k-point, with the atoms held where r²SCAN left them after a search in PBEsol, and corrected for its size", "program": "VASP 6.6.1, with our DFT code for the band gap and the permittivities, and pydefect 0.10.1 for the correction", "known_error": "Twenty donors' levels were 0.13 eV from measured ones on average, but the eight deeper than 0.1 eV were 0.3 off and the worst 1.2."}, "notes": ["In such a compound of W, HSE06's gap may be too wide as well as too narrow, and the levels' depths err with it.", "The remaining notes are on the crystal's structure and ground state.", "A real form can lie above another if it is made at high pressure or temperature. DFT can also misrank two forms, as r²SCAN puts rutile above anatase, and hcp Co above bcc.", "In a wide-gap oxide of Ti, V, Nb, Ta, Mo or W, the gap in r²SCAN is typically 0 to 15% below the measured edge of absorption, by our tests."], "caution": "Some of these results are doubtful; see the notes after them.", "structure": {"cell": {"a": 16.578, "b": 8.89, "c": 5.529}, "sites": [["La", "2a", 0, 0.0371, 0], ["La", "2a", 0, 0.7106, 0.4158], ["La", "4b", 0.1598, 0.0059, 0.5065], ["La", "4b", 0.1811, 0.3411, 0.0371], ["W", "2a", 0, 0.2492, 0.5205], ["W", "4b", 0.1682, 0.7299, 0.989], ["O", "2a", 0, 0.0077, 0.5414], ["O", "2a", 0, 0.4482, 0.5373], ["O", "4b", 0.0794, 0.2117, 0.2743], ["O", "4b", 0.0837, 0.2139, 0.7565], ["O", "4b", 0.0957, 0.874, 0.17], ["O", "4b", 0.0996, 0.7709, 0.7283], ["O", "4b", 0.1108, 0.5828, 0.1494], ["O", "4b", 0.2296, 0.572, 0.8593], ["O", "4b", 0.2416, 0.798, 0.231], ["O", "4b", 0.2449, 0.8608, 0.7701]], "relaxed_in": "r²SCAN", "starting_structure": "a measured one from the Crystallography Open Database"}, "values": {"host_band_gap_eV": 4.34, "stable_charges": [1, 0], "further_charges_may_be_stable": true, "transition_levels": [{"charges": "+1/0", "above_valence_band_eV": 3.65, "below_conduction_band_eV": 0.69}]}, "ground_state": {"method": "r²SCAN", "program": "our DFT code", "energy_above_hull_meV_per_atom": 7, "magnetic_order": "none"}, "notes_on_the_results": {"notes": ["Charges from +1 to −1 were calculated, in a supercell of 108 atoms whose images lie 10.5 Å apart. There, at one mean-value k-point, away from Γ, VASP relaxed twelve defect structures with PBEsol, and then, with r²SCAN, the best at each charge that the defect held. A relaxation stops, often at its first step in the second functional, once it is predicted to gain under 4 meV more in the first or 8 meV in the second, and that gain is counted. One that runs out of steps may have up to 50 meV left. The size correction (after Kumagai and Oba) uses a static permittivity of 18 to 25 by axis. Of three sites it is on the one that is lowest at a charge of +1, by 0.67 and 1.18 eV in PBEsol. Its other charges were started only there, and on another site its levels may differ. Of the four sites that La has, only three were calculated.", "VASP then ran HSE06 on three of the defect's structures and on the perfect cell, with the atoms held. Those are the states that were stable in r²SCAN or might become so, and the hybrid hasn't tested any other charge. The valence-band top is the perfect cell's highest level, moved by r²SCAN's step from its k-point to the true top, and the gap of 4.3 eV is HSE06's by our DFT code. These values leave out spin–orbit coupling, which narrows the ground state's gap by 0.04 eV.", "As the Fermi level rises through the gap, the defect's charge goes from +1 to 0. (+1/0) lies 3.65 eV above the valence-band top and 0.69 eV below the conduction-band bottom. No negative state was found to be stable in the gap (but no starting structure put a second electron into the first one's distortion).", "Counting from the valence-band top, the study from r²SCAN's energies, in the same gap, has (+1/0) at 3.43 eV. That study's energy at a charge of 0 isn't plain r²SCAN's, whose self-interaction tends to spread a carrier. The trapped electron's energy is taken from its orbital, as calculated in the same structure without that carrier.", "At a charge of +1, it has 7 O at 2.10 to 2.29 Å, where La had 7 O at 2.35 to 2.55 Å. At a charge of 0, with one unpaired electron and 81% of the atoms' spin on one W, it has 7 O at 2.12 to 2.30 Å, where La had 7 O at 2.35 to 2.55 Å.", "With self-interaction taken out, the study in r²SCAN traps an electron 0.91 eV from the conduction-band bottom, at a charge of 0. Methods can differ by half an eV or more on such a carrier, even on one structure.", "Where Zr has a partly filled d or f shell, its levels are less sure, since its structures and spins are r²SCAN's, and a hybrid too can misplace such a shell. At a charge of −1 the extra electrons spread widely from each of the search's usual starting structures that settled in PBEsol, whose conduction band lies too low. So four distorted starting structures were relaxed again at a k-point where that band lies 0.16 eV higher. None gave a settled structure with those electrons localised in the gap. A DX centre isn't ruled out.", "Places off the site weren't searched at a charge of +1, and so small an ion may lie lower at one. Only the nearest neighbours are listed, so longer bonds may be left out.", "The remaining notes are on the crystal's structure and ground state.", "The crystal lies 7 meV per atom above another structure of this formula, one from the Materials Project in space group P2_12_12_1."]}, "run_times": {"this_property": ["Our DFT code, r²SCAN single point (54 atoms, 12 k-points): 43 s on 4 vCPUs (AMD EPYC).", "Our DFT code, HSE06 single point with band energies (54 atoms, 8 k-points, bands at 2 k-points): 6.3 min on 32 vCPUs (AMD EPYC).", "Our DFT code, r²SCAN single point with band energies (54 atoms, 30 k-points, bands at 4 k-points): 30 s on 16 vCPUs (AMD EPYC).", "Our DFT code, r²SCAN DFPT Γ-point phonons, permittivity and Born charges with their ground state (54 atoms, 12 k-points, further k-points of its own for the field's response): 8.0 min on 16 vCPUs (AMD EPYC).", "pydefect, finite-size charge corrections, 19 runs: 2 to 4 s each on 4 vCPUs, summing to 49 s.", "Its runs, timed or not, include those on the perfect crystal, and the semilocal search for the defect's structures."]}}